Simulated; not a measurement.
{"formula": "V0.25Fe0.75", "space_group": "Im-3m", "property": "random alloy", "of": {"alloy": "V1-xFex", "x": 0.75}, "method": {"name": "r²SCAN on a special quasirandom cell of 60 atoms, at 0 K and without the entropy of mixing", "program": "The DFT code, and icet 4.0 for the arrangement", "known_error": "In our tests on six alloys of two metals, the mixing energy missed the measured or fitted one by 17 meV per atom on average, and by 48 in Cu–Au; but only one of those (Fe–V) had Cr, Fe or Co, and in other tests the formation energies of several compounds of these metals were 100 to 200 meV per atom off."}, "notes": ["The cell's spins were started in the ferromagnetic order that was found for Fe. No other start was tried, so a lower state may exist, and a real alloy's spins may be disordered. The mixing energy is taken from each end member's own lowest state, which for V has no moments.", "In our tests on metals, r²SCAN made strong magnets' moments 14% too large on average, and gave moments to many that have no magnetic order, which can also shift a mixing energy.", "The distances are means over each shared site's 8 nearest atoms.", "r²SCAN puts the magnetic metals Cr, Fe and Co too low in energy beside many of their compounds, so one that has been made can seem unstable, most of all where that element is among its competing phases. In our tests, the formation energies of CoSb, Co₂P, Zr₂Co, HfCo₂, FeGe, FeSi and Cr₃Si lay about 0.1 to 0.2 eV per atom above measured ones, but those of Pt's alloys with Cr or Fe (CrPt₃, FePt, FePt₃ and Fe₃Pt) lay about as far below."], "values": {"mixing_energy_meV_per_atom": -60.6, "interaction_parameter_eV_per_shared_site": -0.323, "formation_energy_eV_per_atom": -0.061, "net_spin_moment_μB_per_atom": 1.42, "mean_sizes_of_spin_moments_in_atomic_spheres_μB": {"Fe": 2.58, "V": 1.32}, "density_g_per_cm3": 7.55, "volume_Å3_per_atom": 12.01, "volume_above_vegards_law_percent": -1.0, "mean_nearest_neighbour_distances_Å": {"V–V": 2.56, "V–Fe": 2.5, "Fe–Fe": 2.49}}, "structure": {"cell": {"a": 2.886}, "sites": [[{"V": 0.25, "Fe": 0.75}, "2a", 0, 0, 0]], "relaxed_in": "r²SCAN", "starting_structure": "one between the relaxed V and Fe, both begun in the structure of V, which is a measured one from the Crystallography Open Database"}, "ground_state": {"method": "r²SCAN", "program": "dft", "energy_above_hull_meV_per_atom": 46}, "notes_on_the_results": {"notes": ["Among measured and predicted phases the hull is of VFe4 (P4_2/m) and VFe2 (I4/mmm), and lies 107 meV per atom below the end members in this structure, from which the mixing energy is taken.", "The mixing energy takes the end members on the cell's own k-points, and would be −60.4 meV per atom with them on their usual meshes. In our tests on small cells of metals, the k-points left errors of up to 4 meV per atom in the mixing energy.", "Of its spins, 15 of the 15 on V ended against the net moment, and none had turned over.", "The structure is the supercell's average, in V's symmetry, and the atoms lie up to 0.10 Å from its sites. A learned potential took the relaxation's first steps, and DFT finished it.", "The formation energy is relative to ferromagnetic bcc Fe and bcc V.", "Another structure of this formula, one from the Materials Project in space group Fm-3m, lies 42 meV per atom below the crystal. That structure has a formation energy of −0.103 eV per atom and 12.1 Å³ per atom, and is listed with 4 atoms in its primitive cell. On its own mesh of k-points, that structure's gap is zero in r²SCAN (a full calculation may find another magnetic order, and a gap that differs by about 1 eV)."]}, "run_times": {"this_property": ["r²SCAN single point, 22 runs: from 1 s (1 atom, 9×9×9 k-mesh, spin-polarised) to 99 s (1 atom, 10,080 k-points, spin-polarised) on 4 vCPUs, summing to 3.6 min.", "r²SCAN single point (60 atoms, 168 k-points, spin-polarised): 1.7 h on 32 vCPUs (AMD EPYC).", "r²SCAN relaxation, 9 runs (1 atom): from 7 s (19×19×19 k-mesh, spin-polarised, 3 steps) to 57 s (26×26×26 k-mesh, spin-polarised, 4 steps) on 4 vCPUs, summing to 3.0 min.", "r²SCAN relaxation (2 atoms, 3,468 k-points, spin-polarised, 15 steps): 66 s on one H100 GPU.", "r²SCAN relaxation, 5 runs (spin-polarised): from 27 s (2 atoms, 8,664 k-points, 7 steps) to 2.9 h (60 atoms, 60 k-points, 5 steps) on 16 vCPUs, summing to 3.0 h.", "r²SCAN single point with band energies, 2 runs (1 atom): 2 s (15×15×15 k-mesh, bands at 467 k-points) and 13 s (16,384 k-points, bands at 514 k-points, spin-polarised) on 4 vCPUs.", "The learned potential PET-OMat, first guess at the structure, which DFT may not use (1 atom): 10 s on 4 vCPUs (AMD EPYC).", "The learned potential PET-OMat, relaxations of the shaken end members, with the choice of their supercell (60 atoms): 28 s on 4 vCPUs (AMD EPYC).", "icet and the learned potential PET-OMat, search for a special quasirandom structure, and its relaxation to start DFT from (60 atoms): 26 s on 4 vCPUs (AMD EPYC).", "Together these used 105 vCPU-hours and 66 s of an H100.", "Its runs, timed or not, include those on its pure end members."]}}